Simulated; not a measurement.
{"formula": "BaSi2", "space_group": "P6/mmm", "property": "surface energy and work function", "of": {"face": "(1 0 -1 0)", "termination": "half a plane of Ba, with Si at 1.19 Å beneath it as cut"}, "method": {"name": "r²SCAN on a slab", "program": "dft", "known_error": "In our r²SCAN tests, work functions were 0.2 eV too low on average and up to 0.7 (37 faces of 16 crystals), and five elements' mean surface energies within 21% of measurement; compounds' are untested."}, "notes": ["The surface stress is rough: in our test on one face of a metal, it went from 0.8 to 1.9 N/m with the mesh and the thickness.", "The cut leaves half of one plane on each side, and a face that ends in a whole plane can have very different values.", "The cut breaks 28.4 Ba–Si (3.50 Å), 14.2 Ba–Ba (4.13 Å) and 4.7 Si–Si (2.38 Å) bonds per nm², for the two new faces together.", "The slab is bare and stoichiometric. A learned potential (PET-OMat) chose its cut and starting positions, from which r²SCAN relaxed it, with its middle held. A reconstruction may have been missed, and no other thickness was tried.", "The remaining notes are on the crystal's structure and ground state.", "A real form can lie above another if it is made at high pressure or temperature. DFT can also misrank two forms, as r²SCAN puts rutile above anatase, and hcp Co above bcc."], "caution": "Some of these results are doubtful; see the notes after them.", "values": {"surface_energy_J_per_m2": 0.51, "work_function_eV": 1.82, "tensile_surface_stress_averaged_over_directions_N_per_m": 1.4, "outer_atoms_move_out_from_slab_middle_A": {"Ba": -0.04}}, "structure": {"cell": {"a": 4.13, "c": 5.113}, "sites": [["Ba", "1a", 0, 0, 0], ["Si", "2d", "1/3", "2/3", 0.5]], "relaxed_in": "r²SCAN", "starting_structure": "a calculated one from the Materials Project", "slab": {"atoms": 24, "thickness_A": 14.3, "surface_cell": {"a": 6.57, "b": 6.57, "gamma": 77.9}}}, "ground_state": {"method": "r²SCAN", "program": "dft", "energy_above_hull_meV_per_atom": 63, "magnetic_order": "none"}, "notes_on_the_results": {"notes": ["Those differ slightly, which adds to the error of any difference between the runs, and can by itself fail a check.", "The remaining notes are on the crystal's structure and ground state.", "The crystal lies 63 meV per atom above another structure of this formula, one from the Materials Project in space group Pnma."]}, "run_times": {"this_property": ["The learned potential PET-OMat, first guess at the structure, which DFT may not use (3 atoms): 8 s on 4 vCPUs (Intel Xeon).", "The learned potential PET-OMat, screening and relaxations of candidate slabs, 3 runs (at most 112 atoms): from 24 s (1 face) to 2.3 min (12 faces) on 16 vCPUs (AMD EPYC), summing to 3.1 min.", "r²SCAN relaxation in a fixed cell, 2 runs (cell with vacuum): 18 s (15 atoms, 81 k-points, 6 steps) and 19 s (24 atoms, 36 k-points, 4 steps) on 16 vCPUs (AMD EPYC).", "r²SCAN single point, 4 runs: from 9 s (6 atoms, 1,456 k-points) to 19 s (24 atoms, 81 k-points, cell with vacuum) on 16 vCPUs, summing to 57 s.", "r²SCAN single point (3 atoms, 4,508 k-points): 1.7 min on 4 vCPUs (Intel Xeon).", "r²SCAN relaxation in a fixed cell (18 atoms, 54 k-points, cell with vacuum, 7 steps): 2.5 min on 16 vCPUs (AMD EPYC).", "r²SCAN single point (18 atoms, 112 k-points, cell with vacuum): 45 s on 16 vCPUs (AMD EPYC).", "Together these used 2.2 vCPU-hours.", "These runs were for 3 cuts of its faces together."]}}